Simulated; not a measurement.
{"step": "Al(CH3CH(CH2)CH3)I2* → Al(CH3CH(CH2)CH3)I* + I*", "abbreviations": {"CH3CH(CH2)CH3": "isobutyl, C4H9"}, "face": "θ-CuAl₂(001)", "about": "Part of a network of reactions for the thermal atomic layer deposition of CuAl2 on itself. The slab was cut from the crystal at rev-vdW-DF2's lattice (a = 6.044, c = 4.870 Å), and is 7.1 Å thick, with its lowest 55% of atoms held and Al outermost. In rev-vdW-DF2 it had the lowest surface energy of 29 endings of 9 low-index faces that aren't polar, each in its smallest cell, at chemical potentials midway between those of the film's equilibria with its two neighbouring solids. In rev-vdW-DF2's tests of this slab with Cl, CO and an adatom, a finer k-mesh than the energies' moved an energy of adsorption by up to 0.07 eV (5.8%), a wider cell (where the site was the same) by 0.02 eV (1.8%), and more held layers by 0.10 eV (8.0%), where the percentages are of those energies' mean size. The film is taken to be this form of the crystal, though it may grow in another, or be amorphous.", "method": "Plane-wave PAW DFT in our DFT code. rev-vdW-DF2 made the structures and vibrations, from starts that learned potentials proposed, and r²SCAN+rVV10, optB88-vdW and RPBE are single points on those structures. optB88-vdW is close kin to rev-vdW-DF2, so their agreement shows little, and RPBE has no dispersion, so it binds large fragments too weakly. A star marks what is adsorbed. Each fragment is alone in its cell on a clean face, where a film that grows is crowded and rough. Energies are electronic, with no zero-point energy unless they say so. The slab is Al64Cu24, with its lowest 48 atoms held, in a cell of 1.46 nm² by 25 Å, with a dipole correction. Its k-mesh is 3×3 for structures and 3×3 for energies, which are extrapolated from a Gaussian smearing of 0.2 eV. Each energy had a search for lower electronic states. rev-vdW-DF2's also tested for a magnet, and the other methods have spin only where it found one. Wavenumbers are with the slab held still, so by the reduced mass the stretch of a bond to one of its atoms is too low, by up to about half where that atom is much the lighter. Reactants and products are each at their lowest found, and apart, from runs that aren't among those timed here. Free molecules and solids were relaxed in rev-vdW-DF2 too, in cells and meshes of their own, and each method has one cutoff for them and the slab. Atoms count as bonded within 1.22 times the sum of their covalent radii plus 0.1 Å, and hollows of different stacking aren't told apart.", "search": "The learned potential PET-MAD began 18 scans and 40 guesses with the bonds half made, and refined the lowest, which it also tried at 24 other places. Another learned potential climbed from 32 copies of the lowest tops. DFT tried 4 of the lowest paths, and a lower one may exist. Moves between sites and conformers are taken to be faster than the step. One calculator jumped between all these structures, which is the likely cause of any warning on its trajectory's energy.", "known_errors": ["Against 15 barriers of small molecules on Ru, Rh, Ir and NiAl, derived from measurements (three are those of functionals that match molecular beams, one of them RPBE), the mean absolute error was 0.41 eV (46% of the mean size) in rev-vdW-DF2, 0.50 (55%) in r²SCAN+rVV10, 0.35 (39%) in optB88-vdW and 0.16 (18%) in RPBE. On average rev-vdW-DF2 put the 7 from the gas 0.56 eV (77%) too low, the 5 splittings on the surface 0.29 eV (31%) too low and the 3 recombinations 0.28 eV (22%) too high. In rev-vdW-DF2, 29 differences between them of over 0.2 eV (0.87 on average) were 58% off, and 86% had the right sign. So rev-vdW-DF2 missed our pass mark (0.2 eV and 25%, with differences under 50% off and 85% right in sign). RPBE met it. Trends between faces are barely tested. No measured case had a halogen, a precursor or a large ligand, or was on Mo or a silicide.", "In all 26 whole reactions that were checked against tabulated enthalpies (of metal halides, carbonyls and RuO₄), all four methods put the way from the gaseous precursor to the film too far uphill, by a mean 1.6 to 1.9 eV a molecule (47% to 57% of the mean size). Their spread doesn't show this error, and how it's shared among the steps is unknown.", "A random 162 steps were searched again on PET-MAD alone, about three times as hard and from another seed. In rev-vdW-DF2 its top was over 0.1 eV lower (about 14% of a typical barrier) in 24, and that much higher in 11. Only 10 of the lower ones were converged saddles that lead to the products, and those were at most 0.5 eV lower.", "As a test of the program alone, VASP made r²SCAN+rVV10 single points on the same structures for 1099 steps of smaller fragments without spin. Its barriers differed from our DFT code's by a mean 0.004 eV (0.6% of their mean size), and by at most 0.03."], "outcome": "The top is a saddle that was converged on DFT's forces, with a negative curvature along its mode. DFT relaxations from its two sides gave the structures before and after it. Those could stop at 0.05 eV/Å, so either may be a shelf and no true minimum.", "top_above_the_reactants_eV": {"rev-vdW-DF2": 0.18, "r²SCAN+rVV10": 0.22, "optB88-vdW": 0.2, "RPBE": 0.17, "range": "0.05 eV, 26% of their mean size (0.04 eV without RPBE)"}, "top_above_the_free_molecule_eV": {"rev-vdW-DF2": -1.92, "r²SCAN+rVV10": -1.85, "optB88-vdW": -2.04, "RPBE": -0.79, "range": "1.25 eV, 76% of their mean size (0.19 eV without RPBE)", "signs": "agree"}, "reaction_energy_eV": {"rev-vdW-DF2": 0.08, "r²SCAN+rVV10": -0.08, "optB88-vdW": 0.12, "RPBE": 0.03, "range": "0.20 eV, of values near zero (0.20 eV without RPBE)", "signs": "differ"}, "rates": {"about": "By transition-state theory, at kT/h over the highest in free energy of the top and the two sides, with no tunnelling, diffusion or count of equivalent paths. Where two fragments meet, a constant is per site, and is to be multiplied by both coverages. The adsorbate's atoms vibrate harmonically on a rigid slab, with imaginary modes and those under 50 cm⁻¹ raised to that, which understates the entropy of what is loosely bound.", "°C": [200, 300, 400], "forward": {"rev-vdW-DF2_zero_point_change_to_the_top_eV": -0.02, "rev-vdW-DF2_prefactor_over_the_top_at_300_°C_per_s": "5.9e+12", "log10_rate_constant_per_s": {"rev-vdW-DF2": [11.0, 11.4, 11.6], "r²SCAN+rVV10": [10.6, 11.0, 11.3], "optB88-vdW": [10.8, 11.2, 11.4], "RPBE": [11.2, 11.5, 11.7], "range": [0.6, 0.5, 0.4], "range_without_RPBE": [0.4, 0.4, 0.3]}}, "backward": {"rev-vdW-DF2_zero_point_change_to_the_top_eV": -0.02, "rev-vdW-DF2_prefactor_over_the_top_at_300_°C_per_s": "4.7e+12", "log10_rate_constant_per_s": {"rev-vdW-DF2": [11.8, 12.0, 12.1], "r²SCAN+rVV10": [9.7, 10.2, 10.6], "optB88-vdW": [12.0, 12.1, 12.2], "RPBE": [11.4, 11.6, 11.8], "range": [2.3, 1.9, 1.6], "range_without_RPBE": [2.3, 1.9, 1.6]}}, "from_the_gas": {"about": "Of an ideal gas that is trapped at every collision, and then either leaves or takes this step, on 15 sites a nm².", "collisions_per_site_and_s_at_10_Pa": [4400.0, 4000.0, 3700.0], "log10_chance_per_collision": {"rev-vdW-DF2": [0.0, 0.0, 0.0], "r²SCAN+rVV10": [0.0, 0.0, 0.0], "optB88-vdW": [0.0, 0.0, 0.0], "RPBE": [0.0, 0.0, -0.2], "range": [0.0, 0.0, 0.2], "range_without_RPBE": [0.0, 0.0, 0.0]}}}, "in_rev-vdW-DF2": {"apart": {"Al(CH3CH(CH2)CH3)I2*": "Al to 1 Al; I to 1 Al (×2)", "Al(CH3CH(CH2)CH3)I*": "Al to 2 Al; I to 1 Al", "I*": "I to 2 Al"}, "along_the_path": {"before": {"eV_against_the_top_on_the_structures_mesh": -0.16, "parting_Al1–I15_Å": 2.75, "bonded": "Al to 1 Al; I to 1 Al (×2)"}, "top": {"eV_against_the_top_on_the_structures_mesh": 0.0, "parting_Al1–I15_Å": 3.52, "bonded": "Al to 3 Al; I to 1 Al (×2)"}, "after": {"eV_against_the_top_on_the_structures_mesh": -0.02, "parting_Al1–I15_Å": 4.18, "bonded": "Al to 3 Al; I to 1 Al (×2)"}}, "at_the_top": {"bonds_to_the_slab_Å": {"Al1–Al(s)": [2.56, 3.01, 3.08], "I15–Al(s)": [2.67], "I16–Al(s)": [2.83]}, "own_bonds_Å": {"Al1–C2": 1.98, "C2–C5": 1.54, "C5–C7": 1.53, "C5–C11": 1.53, "Al1–I16": 2.71}, "bader_charge_e": -1.18, "bader_charges_e": {"Al1": 0.99, "C2": -0.67, "C5": 0.08, "C7": 0.01, "C11": 0.02, "I15": -0.7, "I16": -0.74}, "work_function_eV": {"clean": 4.06, "with_it": 4.36}, "largest_move_of_a_slab_atom_Å": 0.4, "wavenumbers_cm-1": "47i 23 33 38 41 49 50 68 73 101 115 130 168 240 267 272 335 374 414 608 629 798 891 928 937 984 1036 1133 1151 1177 1294 1296 1345 1363 1382 1426 1435 1446 1449 2796 2902 2905 2926 2944 2964 2984 2989 2999", "structure_Å": "Al1 0.00 0.00 2.34; C2 -0.88 -1.04 3.78; H3 -0.74 -0.53 4.75; H4 -0.34 -2.00 3.86; C5 -2.38 -1.29 3.53; H6 -2.50 -1.66 2.49; C7 -3.18 0.01 3.65; H8 -2.81 0.79 2.96; H9 -4.25 -0.16 3.44; H10 -3.10 0.42 4.67; C11 -2.94 -2.36 4.46; H12 -2.40 -3.31 4.34; H13 -4.01 -2.55 4.25; H14 -2.85 -2.05 5.51; I15 -0.32 3.46 2.93; I16 2.61 0.35 2.96; Al(s) -0.87 1.00 0.15; Al(s) 0.28 -1.87 0.00; Al(s) 2.20 0.04 0.18; Al(s) 0.09 3.96 0.34"}}, "notes": ["No barrier was sought between the gas and its adsorbed state."], "run_times": ["a search for a fragment's poses with the learned potential PET-MAD (104 atoms): 704 s on 16 vCPUs (AMD EPYC).", "a search for a step's saddles with the learned potential PET-MAD (104 atoms): 874 s on 16 vCPUs (Intel Xeon).", "rev-vdW-DF2 search for a saddle and its ends in our DFT code, with the learned potential PET-MAD choosing the steps, 2 runs (104 atoms): 992 to 1,121 s each on 16 vCPUs (AMD EPYC, Intel Xeon).", "rev-vdW-DF2 relaxation of a slab in our DFT code (88 atoms): 45 s on 16 vCPUs (AMD EPYC).", "rev-vdW-DF2 single point on a slab in our DFT code, with a search for lower electronic states, 3 runs (88 to 104 atoms): 29 to 246 s each on 16 vCPUs (AMD EPYC).", "r²SCAN+rVV10 single point on a slab in our DFT code, with a search for lower electronic states, 2 runs (88 to 104 atoms): 112 to 612 s each on 16 vCPUs (AMD EPYC, Intel Xeon).", "optB88-vdW single point on a slab in our DFT code, with a search for lower electronic states, 2 runs (88 to 104 atoms): 32 to 55 s each on 16 vCPUs (AMD EPYC).", "RPBE single point on a slab in our DFT code, with a search for lower electronic states, 2 runs (88 to 104 atoms): 34 to 37 s each on 16 vCPUs (AMD EPYC).", "searches for saddles and their ends with a learned potential, and not DFT (104 atoms): 24 s on one shared H100.", "rev-vdW-DF2 force constants of an adsorbate by finite differences in our DFT code, 3 runs (104 atoms): 712 to 1,518 s each on 16 vCPUs (AMD EPYC, Intel Xeon)."]}